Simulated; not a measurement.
{"formula": "Rb3AuTe2", "space_group": "R-3c", "property": "effective masses", "method": {"name": "r²SCAN+rVV10 without spin–orbit coupling or phonons, as the bare bands' conductivity masses, averaged over each edge's carriers at 300 K", "program": "The DFT code and BoltzTraP2 26.3.1", "known_error": "We have no test on bands as narrow as its holes', whose masses depend strongly on the functional, and whose real carriers often hop as small polarons, while in our tests the electrons' masses of 12 semiconductors were 8% off HSE06's."}, "notes": ["A carrier's mass is the harmonic mean over directions.", "The distance to the next band is the least at one k-point, among the states within 0.1 eV of the edge.", "Spin–orbit coupling on its heavy atoms can change the masses markedly.", "Coordinates of k are in the reciprocal axes of the conventional cell.", "The remaining notes are on the crystal's structure and ground state.", "The gap in r²SCAN+rVV10 is typically 20 to 30% too narrow, by our tests.", "With spin–orbit coupling a gap in r²SCAN+rVV10 is usually too narrow, so it needn't be nearer the real one than the gap without."], "structure": {"cell": {"a": 9.839, "c": 19.307}, "sites": [["Rb", "18e", 0.2979, 0, 0.25], ["Au", "6b", 0, 0, 0], ["Te", "12c", 0, 0, 0.1346]], "relaxed_in": "r²SCAN+rVV10", "starting_structure": "a calculated one from the Alexandria database"}, "values": {"electron_mass_mₑ": 0.36, "electron_masses_by_direction_mₑ": {"in the ab plane": 0.66, "along c": 0.19}, "electron_density_of_states_mass_mₑ": 0.42, "effective_density_of_conduction_states_at_300_K_per_cm3": 6.9e+18, "conduction_bottom_at": "Γ", "distance_to_the_next_conduction_band_eV": 0.65, "hole_mass_mₑ": 7.8, "hole_masses_by_direction_mₑ": {"in the ab plane": 19, "along c": 3.5}, "hole_density_of_states_mass_mₑ": 15, "effective_density_of_valence_states_at_300_K_per_cm3": 1.4e+21, "valence_top_at": "zone-boundary point k = (0, 0.5, 1)", "distance_to_the_next_valence_band_eV": 0.0}, "ground_state": {"method": "r²SCAN+rVV10", "program": "dft", "energy_above_hull_meV_per_atom": 0, "magnetic_order": "none"}, "run_times": {"this_property": ["r²SCAN+rVV10 single point with band energies, 6 runs (12 atoms, 3×3×3 k-mesh): from 15 s (bands at 19 k-points) to 45 s (bands at 320 k-points) on 16 vCPUs (Intel Xeon), summing to 3.1 min.", "BoltzTraP2, band interpolation and Boltzmann transport (12 atoms, 5 bands, 523 irreducible k-points): 10 s on 4 vCPUs (AMD EPYC).", "Together these used 51 vCPU-minutes."]}}